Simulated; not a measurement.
{"formula": "Cs3Al2F9", "space_group": "P6_3/mmc", "property": "Bader charges", "method": {"name": "r²SCAN, with Bader's analysis of the density", "program": "our DFT code", "known_error": "In our tests on over 100 crystals, our DFT code's and VASP's mean charges of an element differed by 0.01 e in the median, and by about 0.3 e at most, in perchlorates, where our DFT code's match a calculation with all the electrons."}, "notes": ["A Bader charge is not an oxidation state: in a salt it's usually smaller, and in an alloy it also counts how the atoms share the space.", "Our own script averages the atoms' charges, and gives any maximum of the density on a bond between two like atoms of a non-metal or metalloid to those atoms.", "The remaining notes are on the crystal's structure and ground state.", "The gap of a halide in r²SCAN is typically 25 to 35% too narrow, by our tests."], "values": {"mean_charges_e": {"Cs": 0.94, "Al": 2.63, "F": -0.9}, "mean_basin_volumes_Å3": {"Cs": 33.8, "Al": 3.1, "F": 15.2}}, "structure": {"cell": {"a": 6.252, "c": 14.503}, "sites": [["Cs", "2c", "1/3", "2/3", 0.25], ["Cs", "4f", "1/3", "2/3", 0.5645], ["Al", "4e", 0, 0, 0.1562], ["F", "6h", 0.874, 0.748, 0.25], ["F", "12k", 0.1415, 0.283, 0.0992]], "relaxed_in": "r²SCAN", "starting_structure": "a measured one from the Crystallography Open Database"}, "ground_state": {"method": "r²SCAN", "program": "our DFT code", "energy_above_hull_meV_per_atom": 0, "magnetic_order": "none"}, "run_times": {"this_property": ["Our DFT code, r²SCAN single point with Bader charges (28 atoms, 108 k-points): 25 s on 4 vCPUs (AMD EPYC)."]}}